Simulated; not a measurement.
{"formula": "CsAg2Hg2F7", "space_group": "I4/mmm", "property": "Bader charges", "method": {"name": "r²SCAN, with Bader's analysis of the density", "program": "our DFT code", "known_error": "In our tests on over 100 crystals, our DFT code's and VASP's mean charges of an element differed by 0.01 e in the median, and by about 0.3 e at most, in perchlorates, where our DFT code's match a calculation with all the electrons."}, "notes": ["A Bader charge is not an oxidation state: in a salt it's usually smaller, and in an alloy it also counts how the atoms share the space.", "Our own script averages the atoms' charges, and gives any maximum of the density on a bond between two like atoms of a non-metal or metalloid to those atoms.", "Electrons between the atoms, as in an electride, count as an atom's unless the density has a maximum there.", "The values leave out spin–orbit coupling.", "The remaining notes are on the crystal's structure and ground state.", "r²SCAN puts Cu's and Ag's filled d levels too high, so such a compound's gap is typically 1 to 2 eV too narrow, and can close."], "values": {"mean_charges_e": {"Cs": 0.93, "Ag": 0.77, "Hg": 1.31, "F": -0.73}, "mean_basin_volumes_Å3": {"Cs": 34.9, "Ag": 18.8, "Hg": 18.0, "F": 14.8}}, "structure": {"cell": {"a": 4.702, "c": 19.378}, "sites": [["Cs", "2a", 0, 0, 0], ["Ag", "4d", 0, 0.5, 0.25], ["Hg", "4e", 0, 0, 0.3848], ["F", "2b", 0, 0, 0.5], ["F", "4e", 0, 0, 0.2671], ["F", "8g", 0, 0.5, 0.1171]], "relaxed_in": "r²SCAN", "starting_structure": "a calculated one from the Alexandria database"}, "ground_state": {"method": "r²SCAN", "program": "our DFT code", "energy_above_hull_meV_per_atom": 50, "magnetic_order": "none"}, "notes_on_the_results": {"notes": ["The remaining notes are on the crystal's structure and ground state.", "Spin–orbit coupling takes the ground state's density of states at the Fermi level from 0.03 to 0.08 per eV per atom."]}, "run_times": {"this_property": ["Our DFT code, r²SCAN single point with Bader charges (12 atoms, 512 k-points): 39 s on 4 vCPUs (Intel Xeon)."]}}